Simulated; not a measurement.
{"formula": "TiNbAu", "space_group": "P2_1/m", "property": "relaxed structure and formation energy", "method": {"name": "r²SCAN", "program": "our DFT code", "known_error": "On alloys and other crystals with few anions or none in our tests, it missed measured formation enthalpies by 0.05 eV per atom and volumes by 1.5% on average. Its competing phases and elements may have used any of our builds. Put on one zero, their energies agreed within 0.13 meV per atom in nine of ten, but about one magnetic run in fifty ended in another state."}, "notes": ["A learned potential took the relaxation's first steps, and DFT finished it. No distortion of lower symmetry was looked for, except any that an order of spins or orbitals brings, so the crystal may be unstable against one.", "The values with spin–orbit coupling rest on a further run, with no atom moved and the spins started along c. All the others leave it out. In our tests on six compounds, our DFT code and VASP differed by 0.01 eV per atom on average in the coupling's effect on the formation energy.", "The hull is built from a list of measured and predicted phases of these elements, in the same method. Most of those were relaxed by a learned potential and then loosely by DFT, which in a few left the potential's cell as it was.", "In our tests the cohesive energies of 22 transition metals missed by 0.4 eV per atom on average, and a compound carries its elements' errors in proportion.", "The states at the Fermi level are averaged over about 0.1 eV.", "The formation energy is relative to ω-Ti (lower in r²SCAN than its usual form), bcc Nb and fcc Au.", "r²SCAN can give a metal moments that are too large, or that the real one lacks, and can choose the wrong order."], "caution": "Some of these results are doubtful; see the notes after them.", "values": {"formation_energy_eV_per_atom": -0.251, "energy_above_hull_meV_per_atom": 73, "cohesive_energy_eV_per_atom": 5.1, "band_gap_eV": 0.0, "states_at_fermi_level_per_eV_per_atom": 0.8, "unenhanced_sommerfeld_coefficient_mJ_per_K2_per_mol_of_atoms": 1.89, "density_g_per_cm3": 10.83, "volume_Å3_per_atom": 17.26, "magnetic_order": "antiferromagnetic", "kind_of_order_is_decided_in_this_method": false, "net_moment_μB_per_formula_unit": 0.0, "formation_energy_with_spin_orbit_eV_per_atom": -0.277, "band_gap_with_spin_orbit_eV": 0.0, "states_at_fermi_level_with_spin_orbit_per_eV_per_atom": 0.8, "dimensions_of_bonding": 3, "is_polar": false, "nearest_neighbours_Å": {"Nb–Nb": 2.69, "Ti–Au": 2.78}, "neighbours": {"Ti": "6 Au at 2.78 to 3.03 Å, 2 Ti at 2.85 Å and 6 Nb (4 at 2.91 to 3.10 and 2 at 3.54 Å)", "Nb": "6 Nb (2 at 2.69, 2 at 2.85 and 2 at 3.22 Å), 2 Au at 2.78 and 3.23 Å and 6 Ti (4 at 2.91 to 3.10 and 2 at 3.54 Å)", "Au": "6 Ti at 2.78 to 3.03 Å, 2 Nb at 2.78 and 3.23 Å and 4 Au (2 at 2.81 and 2 at 2.85 Å) [anticuboctahedron]"}, "lowest_mixture_of_other_formulas": [{"formula": "TiAu", "space_group": "Pmma", "share_of_atoms": 0.394, "formation_energy_eV_per_atom": -0.478, "structure_is_from": "the Materials Project"}, {"formula": "Ti3Nb3Au2", "space_group": "R32", "share_of_atoms": 0.364, "formation_energy_eV_per_atom": -0.301, "structure_is_by_analogy": true}, {"formula": "Nb13Au3", "space_group": "Pmmm", "share_of_atoms": 0.242, "formation_energy_eV_per_atom": -0.11, "structure_is_by_analogy": true}], "energy_above_that_mixture_meV_per_atom": 73}, "structure": {"cell": {"a": 2.85, "b": 4.628, "c": 7.898, "beta": 96.22}, "sites": [["Ti", "2e", 0.0137, 0.25, 0.2275], ["Nb", "2e", 0.6732, 0.25, 0.5667], ["Au", "2e", 0.4368, 0.25, 0.8994]], "relaxed_in": "r²SCAN", "before_relaxation": {"source": "a calculated one from the Alexandria database", "space_group": "P2_1/m", "cell": {"a": 2.861, "b": 4.655, "c": 7.941, "beta": 96.17}, "sites": [["Ti", "2e", 0.0152, 0.25, 0.2297], ["Nb", "2e", 0.6761, 0.25, 0.566], ["Au", "2e", 0.4311, 0.25, 0.8989]]}}, "notes_on_the_results": {"notes": ["Another structure of this formula, one built by analogy with a form of TiNbAg, in space group P4/nmm, lies 65 meV per atom below the crystal. That structure has a formation energy of −0.316 eV per atom and 17.2 Å³ per atom, and is listed with 6 atoms in its primitive cell. On its own mesh of k-points, that structure's gap is zero in r²SCAN.", "The magnetic order is undecided, since the lowest states are too close to rank with confidence."]}, "run_times": {"relaxation_and_ground_state": ["The learned potential PET-MAD, first guess at the structure, which DFT may not use (6 atoms): 11 s on 4 vCPUs (Intel Xeon).", "Our DFT code, r²SCAN single point, 7 runs (6 atoms): from 10 s (84 k-points, spin-polarised) to 34 s (336 k-points, spin-polarised, light settings) on 4 vCPUs (Intel Xeon), summing to 2.7 min.", "Our DFT code, r²SCAN single point, 8 runs (spin-polarised): from 14 s (12 atoms, 168 k-points, light settings) to 41 s (24 atoms, 84 k-points, light settings) on 16 vCPUs (Intel Xeon), summing to 3.1 min.", "Our DFT code, r²SCAN relaxation (6 atoms, 352 k-points, spin-polarised, 7 steps): 27 s on 16 vCPUs (Intel Xeon).", "Our DFT code, r²SCAN single point, 4 runs (12 atoms, spin-polarised, light settings): from 26 s (168 k-points) to 51 s (150 k-points) on 16 vCPUs (Intel Xeon), summing to 2.7 min.", "Our DFT code, r²SCAN single point with band energies (12 atoms, 448 k-points, bands at 322 k-points, spin-polarised): 60 s on 16 vCPUs (Intel Xeon).", "Our DFT code, r²SCAN single point with density of states (12 atoms, 90 k-points, 720-point k-mesh for the density of states, spin-polarised): 31 s on 16 vCPUs (Intel Xeon).", "Our DFT code, r²SCAN+SOC single point with density of states (12 atoms, 90 k-points, 720-point k-mesh for the density of states): 84 s on 16 vCPUs (Intel Xeon).", "Together these used 2.6 vCPU-hours."]}}